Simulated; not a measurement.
{"formula": "Fe4Ni5Pt4", "space_group": "I4/m", "property": "orbital make-up of the electronic states", "method": {"name": "r²SCAN, with Löwdin's projections of the states", "program": "our DFT code", "known_error": "In our tests on 61 crystals, our DFT code and VASP agreed within 0.05 eV on a centre and 1 point on a share nine times in ten, but another choice of orbitals often changes a share by 10 to 60% of itself, and typically moves a centre by 0.1 eV, or by 0.3 for an early metal's d and 0.7 for a metal's p."}, "notes": ["Our DFT code projects the states on free atoms' orbitals, made orthogonal by Löwdin's method, and our own script averages over energy, so counts and shares are approximate.", "A shell's centre is the mean energy of the middle 80% of its filled states, over all its element's atoms, and its marks are the means around their 10% and 90% points. Its count includes its share of the bonds, so a formally empty shell has one too.", "Energies are from the Fermi level, and states are counted down to −12 eV. A shell may have gaps between its marks, so its centre is a mean and needn't be a level. Weight in a distant band can pull a mark far out, and the centre too.", "Densities of states are of both spins, and are converged to about 5%, except beside narrow peaks and in dips. Those at the Fermi level are averaged over about 0.1 eV, so beside a steep edge they take in its tail.", "The rest of the states lies in shells that aren't named, such as most elements' outer s, or in no orbital, as between the atoms. Most metals' empty p shells aren't projected on, so their neighbours' counts and shares take in part of that weight.", "These states are calculated without spin–orbit coupling, which would split Pt 5d.", "The remaining notes are on the crystal's structure and ground state.", "r²SCAN puts the magnetic metals Cr, Fe and Co too low in energy beside many of their compounds, so one that has been made can seem unstable, most of all where that element is among its competing phases.", "r²SCAN can give a metal moments that are too large, or that the real one lacks, and can choose the wrong order."], "values": {"filled_shells": {"Fe 3d": {"electrons_per_atom": 6.5, "centre_eV": -3.78, "lower_mark_eV": -5.8, "upper_mark_eV": -1.3}, "Ni 3d": {"electrons_per_atom": 8.8, "centre_eV": -2.29, "lower_mark_eV": -4.3, "upper_mark_eV": -1.0}, "Pt 5d": {"electrons_per_atom": 9.0, "centre_eV": -3.87, "lower_mark_eV": -6.2, "upper_mark_eV": -1.3}}, "states_at_the_fermi_level_per_eV_per_atom": 0.48, "mean_states_per_eV_per_atom_in_ranges_from_the_fermi_level": {"−1.5 to 0 eV": 1.09, "−0.3 to 0 eV": 0.52, "0 to 0.3 eV": 0.55, "0 to 1.5 eV": 0.96}, "shares_at_the_fermi_level_percent": {"Ni 3d": 36, "Fe 3d": 27, "Pt 5d": 17, "the rest": 20}, "states_at_the_fermi_level_per_eV_per_atom_of_its_element": {"Fe 3d": 0.43, "Ni 3d": 0.45, "Pt 5d": 0.26}}, "structure": {"cell": {"a": 9.427, "c": 3.713}, "sites": [["Fe", "8h", 0.139, 0.2217, 0], ["Ni", "2a", 0, 0, 0], ["Ni", "8h", 0.319, 0.4555, 0], ["Pt", "8h", 0.0909, 0.6273, 0]], "relaxed_in": "r²SCAN", "starting_structure": "a calculated one from the Alexandria database"}, "ground_state": {"method": "r²SCAN", "program": "our DFT code", "energy_above_hull_meV_per_atom": 60, "magnetic_order": "ferromagnetic"}, "notes_on_the_results": {"notes": ["Within 1.5 eV of the Fermi level the density of states, per eV and atom and averaged over about 0.1 eV, is highest (2.23) at the lower end of that range. Within 1.5 eV of the Fermi level it is lowest (0.46) at −0.05 eV."]}, "run_times": {"this_property": ["Our DFT code, r²SCAN single point with density of states (13 atoms, 10×10×10 k-mesh, 19×19×19 k-mesh for the density of states, spin-polarised): 6.3 min on 16 vCPUs (Intel Xeon)."]}}